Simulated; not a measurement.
{"formula": "C7H17EuO11", "space_group": "P-1", "property": "vacancy", "of": {"defect": "Eu vacancy", "charge": 0}, "method": {"name": "r²SCAN+rVV10 supercell, relaxed in a fixed cell", "program": "dft", "known_error": "In 25 pure metals the vacancy's energy was 0.3 eV from the measured one on average and up to 1.1 eV off, and five vacancies other than O's in compounds with a gap were 0.2 to 1.1 eV too low; no alloy or metallic compound was checked, and of magnetic compounds only two oxides, whose O vacancies were 0.3 and 0.9 eV too high."}, "notes": ["Only the neutral defect was calculated, though in a crystal with a gap a charged one may cost less.", "The remaining notes are on the crystal's structure and ground state.", "r²SCAN puts Eu's filled 4f levels too high, which narrows the gap of a compound of divalent Eu or closes it, and its volume can be 5% too small. It also binds trivalent Eu too weakly, by about 0.6 eV for each Eu atom beyond its usual error, in our test against measurement.", "Beside the open 4f shell of trivalent Ce, Eu or Yb, the gap in r²SCAN+rVV10 usually opens at the 4f levels, and was 4 to 8 times too narrow in our tests on five oxides.", "r²SCAN+rVV10 can choose the wrong magnetic order, or give one to a crystal that really has none."], "caution": "The crystal's structure or ground state is in some doubt; see the notes after the results.", "values": {"formation_energy_with_its_atom_put_in_its_element_eV": null, "element_as": null, "change_of_net_moment_muB": null}, "structure": {"cell": {"a": 8.046, "b": 8.876, "c": 9.813, "alpha": 86.13, "beta": 72.54, "gamma": 67.62}, "sites": [["Eu", "2i", 0.0689, 0.2869, 0.0979], ["H", "2i", 0.0816, 0.5178, 0.619], ["H", "2i", 0.0936, 0.3444, 0.4095], ["H", "2i", 0.0681, 0.795, 0.448], ["H", "2i", 0.1533, 0.955, 0.4098], ["H", "2i", 0.2046, 0.9333, 0.9886], ["H", "2i", 0.2107, 0.2233, 0.587], ["H", "2i", 0.224, 0.5444, 0.2838], ["H", "2i", 0.244, 0.0401, 0.8597], ["H", "2i", 0.3451, 0.2954, 0.4716], ["H", "2i", 0.3379, 0.8314, 0.1645], ["H", "2i", 0.3564, 0.8523, 0.6766], ["H", "2i", 0.3836, 0.6708, 0.709], ["H", "2i", 0.413, 0.5271, 0.1318], ["H", "2i", 0.4089, 0.2239, 0.2237], ["H", "2i", 0.4329, 0.6107, 0.4052], ["H", "2i", 0.4824, 0.1002, 0.0984], ["H", "2i", 0.4647, 0.7981, 0.3711], ["C", "2i", 0.039, 0.0302, 0.7], ["C", "2i", 0.1171, 0.8679, 0.363], ["C", "2i", 0.1509, 0.6539, 0.1011], ["C", "2i", 0.2757, 0.6134, 0.1961], ["C", "2i", 0.298, 0.7581, 0.2529], ["C", "2i", 0.3547, 0.3865, 0.7912], ["C", "2i", 0.4579, 0.6946, 0.3219], ["O", "2i", 0.0119, 0.3726, 0.3469], ["O", "2i", 0.0185, 0.9117, 0.77], ["O", "2i", 0.0738, 0.5568, 0.0896], ["O", "2i", 0.1248, 0.7798, 0.0298], ["O", "2i", 0.1853, 0.0626, 0.6791], ["O", "2i", 0.2153, 0.3206, 0.5324], ["O", "2i", 0.2576, 0.0176, 0.9556], ["O", "2i", 0.263, 0.5381, 0.7878], ["O", "2i", 0.306, 0.2949, 0.8841], ["O", "2i", 0.3647, 0.1774, 0.1604], ["O", "2i", 0.4528, 0.7433, 0.6746]], "relaxed_in": "r²SCAN+rVV10", "starting_structure": "a measured one from the Crystallography Open Database"}, "ground_state": {"method": "r²SCAN+rVV10", "program": "dft", "energy_above_hull_meV_per_atom": 60, "magnetic_order": "ferromagnetic", "kind_of_order_is_decided_in_this_method": false}, "notes_on_the_results": {"notes": ["Its energy isn't settled. Of the 80 atoms over 5.1 Å away, it moves 3 by more than the 0.5 Å that is allowed. The largest such move is H's 1.10 Å, so the supercell may be too small for it, or the crystal unstable. In a supercell of 144 atoms that repeats every 9.4 Å, the calculation gave 13.84 eV for the vacancy, against distorted bcc Eu (space group Cmme, antiferromagnetic in r²SCAN+rVV10). The cell's net moment changed by −9.00 μB. A lone vacancy's energy in this crystal may be very different, so nothing here counts as a value. A learned potential (PET-OMat) gave DFT its first guess. Four further starting structures for DFT had a new bond between two of the vacancy's anions. Those gave no clearly lower form.", "The remaining notes are on the crystal's structure and ground state.", "Its Eu has a moment of about 6 μB, which marks it as trivalent, or nearly so. The real trivalent ion has no moment in its ground state, since its orbital moment, which is left out here, cancels its spin. r²SCAN+rVV10 also puts its one empty majority-spin 4f level at or just above the Fermi level, which closes any real gap or makes it far too narrow.", "The magnetic order is undecided, since the lowest states are too close to rank with confidence."]}, "run_times": {"this_property": ["Choice of a supercell: 1 s on 16 vCPUs (Intel Xeon).", "The learned potential PET-OMat, relaxations of a supercell with a vacancy (143 atoms, 1 defect position): 11 min on 16 vCPUs (Intel Xeon).", "r²SCAN+rVV10 relaxation in a fixed cell, 8 runs (12 k-points, spin-polarised): from 4.0 min (143 atoms, 15 steps) to 11 min (143 atoms, 29 steps) on 16 vCPUs (AMD EPYC), summing to 51 min.", "r²SCAN+rVV10 single point, 13 runs (spin-polarised): from 28 s (72 atoms, 24 k-points) to 3.6 min (143 atoms, 36 k-points) on 16 vCPUs, summing to 26 min.", "Together these used 24 vCPU-hours.", "Its runs, timed or not, include those on the perfect crystal, but not any shared ones behind its element's energy."]}}